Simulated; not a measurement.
{"formula": "YbIrF7", "space_group": "P2_1", "property": "orbital make-up of the electronic states", "method": {"name": "r²SCAN, with Löwdin's projections of the states", "program": "our DFT code", "known_error": "In our tests on 61 crystals, our DFT code and VASP agreed within 0.05 eV on a centre and 1 point on a share nine times in ten, but another choice of orbitals often changes a share by 10 to 60% of itself, and typically moves a centre by 0.1 eV, or by 0.3 for an early metal's d and 0.7 for a metal's p."}, "notes": ["Our DFT code projects the states on free atoms' orbitals, made orthogonal by Löwdin's method, and our own script averages over energy, so counts and shares are approximate.", "A shell's centre is the mean energy of the middle 80% of its filled states, over all its element's atoms, and its marks are the means around their 10% and 90% points. Its count includes its share of the bonds, so a formally empty shell has one too.", "What a shell has below the lowest energy that is counted, as in the 2s bands of N, O and F, is left out, so its count can be short.", "Energies are from the valence-band top, and states are counted down to −12 eV. A shell may have gaps between its marks, so its centre is a mean and needn't be a level. Weight in a distant band can pull a mark far out, and the centre too.", "The shares of the highest filled and the lowest empty state are means over any states that are degenerate with them. Those within 0.3 eV can differ, since a flatter band nearby can outweigh that state.", "The rest of the states lies in shells that aren't named, such as most elements' outer s, or in no orbital, as between the atoms. Most metals' empty p shells aren't projected on, so their neighbours' counts and shares take in part of that weight.", "The d shell of Yb is wide enough to take in part of the neighbours' states, so its weight in the filled states can be too high.", "The remaining notes are on the crystal's structure and ground state.", "r²SCAN binds trivalent Yb too weakly, by about 0.6 eV for each Yb atom beyond its usual error, and divalent YbCl₂ by 0.4, in our tests against measurement. It also puts Yb's filled 4f levels too high, which narrows the gap of a compound of divalent Yb or closes it.", "The ground state's two gaps alone don't show whether spin–orbit coupling has inverted the bands.", "Beside the open 4f shell of trivalent Ce, Eu or Yb, the gap in r²SCAN usually opens at the 4f levels, and was 4 to 8 times too narrow in our tests on five oxides.", "The magnetic orders were compared without spin–orbit coupling, which is strong on Ir, and can change which is lowest.", "r²SCAN can choose the wrong magnetic order, or give one to a crystal that really has none."], "caution": "The crystal's structure or ground state is in some doubt; see the notes after the results.", "structure": {"cell": {"a": 5.801, "b": 5.487, "c": 8.099, "beta": 103.82}, "sites": [["Yb", "2a", 0.1461, 0, 0.1912], ["Ir", "2a", 0.3217, 0.9879, 0.7259], ["F", "2a", 0.0579, 0.2956, 0.0147], ["F", "2a", 0.1319, 0.2798, 0.709], ["F", "2a", 0.0356, 0.7828, 0.6881], ["F", "2a", 0.2854, 0.9884, 0.4841], ["F", "2a", 0.3716, 0.9733, 0.967], ["F", "2a", 0.384, 0.682, 0.2438], ["F", "2a", 0.4943, 0.1953, 0.2654]], "relaxed_in": "r²SCAN", "starting_structure": "a guess, made by putting other elements into another crystal's structure, and relaxing or resizing it with learned potentials"}, "values": {"filled_shells": {"Yb 5d": {"electrons_per_atom": 0.9, "centre_eV": -5.04, "lower_mark_eV": -7.0, "upper_mark_eV": -2.9}, "Yb 4f": {"electrons_per_atom": 13.1, "centre_eV": -1.84, "lower_mark_eV": -2.9, "upper_mark_eV": -0.9}, "Ir 5d": {"electrons_per_atom": 6.4, "centre_eV": -3.36, "lower_mark_eV": -7.4, "upper_mark_eV": -0.1}, "F 2p": {"electrons_per_atom": 5.5, "centre_eV": -4.53, "lower_mark_eV": -6.8, "upper_mark_eV": -2.7}}, "shares_within_0.3_eV_of_the_valence_band_top_percent": {"Ir 5d": 63, "F 2p": 29, "Yb 4f": 6, "Yb 5d": 1, "the rest": 1}, "shares_within_0.3_eV_of_the_conduction_band_bottom_percent": {"Yb 4f": 86, "Ir 5d": 7, "F 2p": 6, "the rest": 1}, "shares_of_the_highest_filled_state_percent": {"Ir 5d": 64, "F 2p": 33, "Yb 4f": 3, "the rest": 1}, "shares_of_the_lowest_empty_state_percent": {"Yb 4f": 95, "F 2p": 2, "Ir 5d": 2}, "other_spins_edge_below_the_valence_band_top_eV": 0.35, "other_spins_edge_above_the_conduction_band_bottom_eV": 2.76, "top_and_bottom_have_opposite_spins": false}, "ground_state": {"method": "r²SCAN", "program": "our DFT code", "energy_above_hull_meV_per_atom": 0, "magnetic_order": "ferromagnetic", "kind_of_order_is_decided_in_this_method": false}, "notes_on_the_results": {"notes": ["These states are calculated without spin–orbit coupling, which would split Ir 5d and Yb 4f, and could mix or swap the make-up of the band edges.", "The remaining notes are on the crystal's structure and ground state.", "The crystal's relaxation moved far from the starting structure.", "The magnetic order is undecided, since the lowest states are too close to rank with confidence.", "The gap depends on the order: in r²SCAN and on the same k-points, another state, with opposed spins and no net moment, has a gap that is 0.07 eV wider."]}, "run_times": {"this_property": ["Our DFT code, r²SCAN single point with density of states (18 atoms, 120 k-points, 700-point k-mesh for the density of states, spin-polarised): 9.2 min on 16 vCPUs (Intel Xeon)."]}}